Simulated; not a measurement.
{"material": "amorphous Al₂O₃ on GaN", "family": "amorphous insulators on GaN and silicon carbide", "design": {"channel": "GaN", "host": "Al", "guest": "Al", "share": 0.1, "nitrogen": 0}, "what": "one cell of amorphous Al₂O₃", "formula": "Al50O75", "method": "Quenched from the melt with the learned potential PET-MAD, which also gave the vibrations, and relaxed with its cell in r²SCAN (our DFT code). The gap with vibrations is from one snapshot, so its difference from the gap at rest is noisy. A gap is at Γ. It passes over one filled level for every 20 anions, and up to as many empty ones that are spread over fewer than ten atoms. Our DFT code is version 0.2.0, and VASP is version 6.6.1, in our patched build r10. PET-MAD gives forces in two ways, as the gradient of its energy and by a quicker direct prediction, which needn't agree with it. This cell was quenched with the gradient, and the glasses in the method's own check against measurements with the direct forces. The optical permittivity is from r²SCAN in VASP.", "check_against_measurements": {"summary": "Barriers for holes were compared with 18 photoemission values from three groups, mostly of simple oxides on GaN. A change of insulator within one group's values was 0.63 eV off, against 1.03 eV for predicting no change, but among the metal oxides alone it was hardly better than predicting no change. Barriers for electrons failed the same check (1.6 eV off, no better than no change), and oxynitrides, the interface's own dipole and the other properties are unchecked.", "properties": {"barrier for holes": {"bar": "missed, with an error in a change of 0.63 eV, where 0.5 was allowed and predicting no change gives 1.03", "least_change_taken_as_resolved": "0.65 eV"}}, "failed": {"barrier for electrons": "an error in a change of 1.63 eV, against a bar of 0.50 and 1.60 for predicting no change"}}, "known_limit": "Against 12 measured cases on GaN and SiC, ten of this method's conduction edges were within about 0.8 eV, as often high as low. MgO's was about 3 eV too low, and that of an oxide of Al and Ti 1.5 eV too high. So a change in the barrier for electrons between insulators was no better than predicting none.", "caveats": ["By our own rule, a cell is partly crystallised if its cations' strongest Bragg peak is over half a perfect crystal's. Glassy ones have 0.15 to 0.4 of it, and some lie between.", "The hybrid's gaps of these glasses can miss those of real films by about 2 eV either way. Silica's is 9.9 eV against a measured 8.9 (Afanas'ev and Stesmans, 2000), and MgO's barriers on GaN are 2.3 eV for holes and 0.1 for electrons, against a measured 1.2 and 2.8 (Supardan and colleagues, 2019)."], "quench_ps": 13.8, "partly_crystallised": false, "density_g_cm3": 3.194, "optical_permittivity_zz": 2.813, "gap_ev": {"r2scan": 4.414, "hse06": 5.466, "dielectric_dependent_pbe0": 7.28, "dielectric_dependent_pbe0_with_vibrations": 6.801}, "cations": {"Al": {"anions_around": 4.78, "median_bond_angstrom": 1.827}}, "largest_force_left_ev_angstrom": 0.021, "structure_from_learned_potential": {"lattice_angstrom": [[10.958, 0.0, 0.0], [0.0, 10.958, 0.0], [0.0, 0.0, 10.958]], "sites_fractional": [["O", 0.3889, 0.8676, 0.1294], ["O", 0.2074, 0.7985, 0.9734], ["O", 0.0466, 0.2287, 0.2064], ["O", 0.3289, 0.0122, 0.9044], ["Al", 0.8365, 0.7111, 0.621], ["Al", 0.6996, 0.1909, 0.1448], ["Al", 0.3861, 0.9873, 0.2407], ["Al", 0.0561, 0.7987, 0.0859], ["O", 0.7004, 0.1582, 0.3214], ["O", 0.4618, 0.962, 0.6819], ["Al", 0.4231, 0.0891, 0.7882], ["Al", 0.2401, 0.2883, 0.674], ["Al", 0.6971, 0.0211, 0.8921], ["O", 0.7851, 0.642, 0.2889], ["O", 0.9557, 0.2298, 0.9646], ["O", 0.646, 0.8313, 0.2303], ["O", 0.2088, 0.8654, 0.7117], ["Al", 0.2682, 0.4236, 0.4281], ["Al", 0.9144, 0.9744, 0.4816], ["Al", 0.4308, 0.2443, 0.0662], ["O", 0.0056, 0.6329, 0.3372], ["Al", 0.6324, 0.6685, 0.246], ["Al", 0.728, 0.1896, 0.6486], ["Al", 0.9948, 0.3274, 0.8147], ["O", 0.6894, 0.1743, 0.9776], ["Al", 0.5021, 0.5262, 0.0204], ["Al", 0.6554, 0.8391, 0.4145], ["Al", 0.5868, 0.1223, 0.4244], ["O", 0.3218, 0.6608, 0.2781], ["O", 0.9507, 0.1634, 0.4279], ["O", 0.801, 0.285, 0.5288], ["O", 0.0566, 0.9618, 0.0269], ["O", 0.9635, 0.4729, 0.8812], ["Al", 0.2356, 0.4065, 0.9406], ["O", 0.61, 0.4309, 0.9241], ["Al", 0.363, 0.8058, 0.7077], ["O", 0.579, 0.9675, 0.4827], ["O", 0.3114, 0.1449, 0.6947], ["Al", 0.18, 0.0447, 0.6528], ["Al", 0.5543, 0.367, 0.6068], ["O", 0.6694, 0.3266, 0.7287], ["O", 0.5904, 0.9316, 0.9806], ["O", 0.6011, 0.6446, 0.9282], ["Al", 0.9011, 0.53, 0.2712], ["Al", 0.938, 0.6267, 0.8312], ["Al", 0.3343, 0.5183, 0.6386], ["Al", 0.1575, 0.6378, 0.2871], ["O", 0.2524, 0.9941, 0.514], ["Al", 0.3299, 0.2031, 0.3188], ["O", 0.56, 0.5371, 0.1843], ["O", 0.3046, 0.2605, 0.168], ["O", 0.6029, 0.441, 0.441], ["O", 0.0172, 0.9663, 0.6165], ["O", 0.3821, 0.638, 0.032], ["O", 0.4059, 0.3746, 0.676], ["O", 0.9779, 0.6938, 0.9697], ["O", 0.1179, 0.193, 0.608], ["O", 0.1355, 0.64, 0.1254], ["Al", 0.788, 0.9113, 0.2004], ["O", 0.4467, 0.1003, 0.3561], ["Al", 0.356, 0.7138, 0.4274], ["Al", 0.6127, 0.2764, 0.8751], ["Al", 0.6286, 0.5878, 0.5125], ["O", 0.418, 0.7851, 0.5603], ["O", 0.1644, 0.8203, 0.2273], ["O", 0.2377, 0.0553, 0.2784], ["O", 0.936, 0.4819, 0.1258], ["Al", 0.2948, 0.6759, 0.8987], ["O", 0.3601, 0.5594, 0.4854], ["O", 0.9176, 0.8178, 0.1842], ["O", 0.3867, 0.3992, 0.0003], ["O", 0.6826, 0.8688, 0.7901], ["O", 0.0424, 0.9745, 0.3739], ["O", 0.8947, 0.4109, 0.3769], ["Al", 0.6559, 0.5422, 0.8092], ["O", 0.9884, 0.7095, 0.6989], ["O", 0.7885, 0.0307, 0.5943], ["O", 0.5789, 0.5369, 0.6592], ["Al", 0.0902, 0.1307, 0.3325], ["Al", 0.9715, 0.2417, 0.5769], ["O", 0.1873, 0.555, 0.9086], ["O", 0.8017, 0.9091, 0.3669], ["Al", 0.9565, 0.3195, 0.1008], ["O", 0.933, 0.7954, 0.5015], ["O", 0.4685, 0.2037, 0.8997], ["O", 0.1832, 0.7615, 0.4672], ["O", 0.5812, 0.211, 0.5538], ["Al", 0.5801, 0.7958, 0.8879], ["Al", 0.936, 0.0691, 0.0076], ["Al", 0.0867, 0.8029, 0.6019], ["O", 0.7897, 0.6236, 0.7664], ["Al", 0.1767, 0.9466, 0.9066], ["Al", 0.0533, 0.5469, 0.0189], ["Al", 0.6459, 0.9411, 0.6502], ["Al", 0.1707, 0.3396, 0.2104], ["O", 0.5614, 0.2926, 0.1679], ["O", 0.3213, 0.6422, 0.7368], ["O", 0.4019, 0.3475, 0.3649], ["Al", 0.4082, 0.9453, 0.5143], ["Al", 0.9096, 0.7605, 0.3396], ["O", 0.0984, 0.0477, 0.8079], ["O", 0.7922, 0.5792, 0.534], ["Al", 0.5333, 0.4063, 0.2902], ["O", 0.6992, 0.7924, 0.5701], ["O", 0.1256, 0.3903, 0.0604], ["O", 0.9703, 0.3947, 0.6428], ["O", 0.3737, 0.8771, 0.3635], ["O", 0.4506, 0.0843, 0.1176], ["Al", 0.1935, 0.9076, 0.3694], ["Al", 0.436, 0.9623, 0.0131], ["O", 0.1774, 0.4729, 0.3044], ["O", 0.6366, 0.094, 0.7575], ["O", 0.1924, 0.2597, 0.38], ["Al", 0.8625, 0.4388, 0.534], ["O", 0.8585, 0.0056, 0.8782], ["O", 0.1659, 0.3234, 0.818], ["Al", 0.8321, 0.2572, 0.3546], ["Al", 0.2929, 0.7369, 0.1338], ["Al", 0.9479, 0.039, 0.7488], ["O", 0.5736, 0.692, 0.3982], ["O", 0.8112, 0.0467, 0.1213], ["O", 0.8204, 0.287, 0.1883], ["O", 0.9027, 0.1945, 0.7238], ["O", 0.4229, 0.7985, 0.858], ["O", 0.212, 0.4207, 0.5807]]}, "structure_after_r2scan": {"lattice_angstrom": [[11.138, -0.148, 0.051], [-0.148, 10.958, -0.152], [0.051, -0.152, 10.863]], "sites_fractional": [["O", 0.3872, 0.8654, 0.1311], ["O", 0.2059, 0.7956, 0.9754], ["O", 0.0539, 0.2261, 0.2066], ["O", 0.3143, 0.0173, 0.9116], ["Al", 0.8381, 0.71, 0.6204], ["Al", 0.6963, 0.1858, 0.1429], ["Al", 0.3867, 0.9871, 0.2417], ["Al", 0.058, 0.7925, 0.083], ["O", 0.6973, 0.1505, 0.3181], ["O", 0.4446, 0.9717, 0.6913], ["Al", 0.401, 0.0939, 0.7956], ["Al", 0.239, 0.2944, 0.6747], ["Al", 0.6969, 0.0247, 0.8917], ["O", 0.7825, 0.641, 0.2776], ["O", 0.9629, 0.2172, 0.9705], ["O", 0.6489, 0.8303, 0.2318], ["O", 0.2035, 0.8596, 0.7278], ["Al", 0.2685, 0.4266, 0.4307], ["Al", 0.9223, 0.9661, 0.4818], ["Al", 0.4315, 0.2405, 0.0682], ["O", 0.9985, 0.6268, 0.33], ["Al", 0.6309, 0.6685, 0.2467], ["Al", 0.7314, 0.201, 0.65], ["Al", 0.0056, 0.3063, 0.8369], ["O", 0.6898, 0.1781, 0.9756], ["Al", 0.4976, 0.5287, 0.0217], ["Al", 0.6596, 0.8421, 0.4165], ["Al", 0.5855, 0.1224, 0.4261], ["O", 0.314, 0.6624, 0.2813], ["O", 0.9537, 0.1743, 0.4226], ["O", 0.7998, 0.2857, 0.5271], ["O", 0.0503, 0.9487, 0.0163], ["O", 0.9695, 0.4601, 0.8726], ["Al", 0.2409, 0.4046, 0.9452], ["O", 0.6089, 0.4357, 0.9302], ["Al", 0.362, 0.8157, 0.7174], ["O", 0.5845, 0.9705, 0.4916], ["O", 0.3036, 0.1526, 0.6956], ["Al", 0.1728, 0.0549, 0.6511], ["Al", 0.5542, 0.3682, 0.6096], ["O", 0.6687, 0.3327, 0.7332], ["O", 0.5871, 0.9398, 0.9817], ["O", 0.5935, 0.6494, 0.926], ["Al", 0.8916, 0.5278, 0.2579], ["Al", 0.9404, 0.6126, 0.8244], ["Al", 0.3444, 0.5226, 0.642], ["Al", 0.152, 0.6344, 0.2893], ["O", 0.2514, 0.9921, 0.5207], ["Al", 0.3309, 0.2032, 0.3203], ["O", 0.554, 0.5372, 0.1864], ["O", 0.3061, 0.2592, 0.1686], ["O", 0.6, 0.4398, 0.4423], ["O", 0.0257, 0.9623, 0.6144], ["O", 0.3784, 0.6369, 0.0334], ["O", 0.4082, 0.378, 0.6786], ["O", 0.9823, 0.6811, 0.9658], ["O", 0.1155, 0.1996, 0.6056], ["O", 0.1339, 0.6354, 0.1256], ["Al", 0.7919, 0.9066, 0.1992], ["O", 0.4462, 0.1031, 0.3605], ["Al", 0.3475, 0.7176, 0.432], ["Al", 0.6134, 0.281, 0.8797], ["Al", 0.6259, 0.5878, 0.513], ["O", 0.4124, 0.7905, 0.5657], ["O", 0.1623, 0.8199, 0.229], ["O", 0.2408, 0.0553, 0.2819], ["O", 0.9356, 0.4711, 0.1166], ["Al", 0.2927, 0.6744, 0.9026], ["O", 0.3621, 0.5647, 0.4871], ["O", 0.9199, 0.8153, 0.1827], ["O", 0.3884, 0.3966, 0.0026], ["O", 0.6781, 0.869, 0.7898], ["O", 0.0466, 0.9793, 0.3754], ["O", 0.8668, 0.4116, 0.3592], ["Al", 0.6552, 0.5435, 0.812], ["O", 0.9863, 0.7068, 0.6968], ["O", 0.8133, 0.0305, 0.6003], ["O", 0.5784, 0.5395, 0.6617], ["Al", 0.0916, 0.1339, 0.3347], ["Al", 0.9776, 0.2605, 0.5702], ["O", 0.191, 0.548, 0.9066], ["O", 0.8066, 0.9092, 0.3669], ["Al", 0.9612, 0.3095, 0.1068], ["O", 0.9344, 0.7925, 0.4979], ["O", 0.4724, 0.2016, 0.8989], ["O", 0.1801, 0.7604, 0.469], ["O", 0.5837, 0.2135, 0.5567], ["Al", 0.5774, 0.8007, 0.8904], ["Al", 0.9361, 0.0557, 0.0019], ["Al", 0.0876, 0.8014, 0.606], ["O", 0.7918, 0.6177, 0.7679], ["Al", 0.1685, 0.9383, 0.8937], ["Al", 0.0553, 0.5394, 0.0143], ["Al", 0.6688, 0.946, 0.6505], ["Al", 0.1755, 0.3383, 0.2112], ["O", 0.5634, 0.2904, 0.1696], ["O", 0.3327, 0.6478, 0.7434], ["O", 0.4001, 0.3513, 0.3651], ["Al", 0.4067, 0.9489, 0.523], ["Al", 0.9079, 0.7548, 0.3356], ["O", 0.0916, 0.0524, 0.8057], ["O", 0.7856, 0.5827, 0.5285], ["Al", 0.5322, 0.406, 0.2911], ["O", 0.7093, 0.7996, 0.5706], ["O", 0.129, 0.3876, 0.0623], ["O", 0.9798, 0.4176, 0.5991], ["O", 0.3731, 0.8803, 0.3681], ["O", 0.446, 0.0817, 0.1158], ["Al", 0.1942, 0.9107, 0.3715], ["Al", 0.4273, 0.9536, 0.006], ["O", 0.176, 0.4719, 0.3091], ["O", 0.6558, 0.0919, 0.7483], ["O", 0.1962, 0.2611, 0.3829], ["Al", 0.8551, 0.444, 0.5173], ["O", 0.8562, 0.0092, 0.8678], ["O", 0.1695, 0.3167, 0.8242], ["Al", 0.8295, 0.2503, 0.3514], ["Al", 0.2886, 0.7362, 0.1379], ["Al", 0.9425, 0.0468, 0.7363], ["O", 0.5795, 0.6938, 0.4022], ["O", 0.809, 0.0347, 0.1104], ["O", 0.8263, 0.2681, 0.1839], ["O", 0.9128, 0.2118, 0.7236], ["O", 0.4207, 0.8138, 0.8721], ["O", 0.2197, 0.4261, 0.5872]]}, "run_times": ["r²SCAN and HSE06 on the channel's crystal in our DFT code (4 atoms): 11 s on 16 vCPUs (Intel Xeon).", "melt and quench of the insulator on the channel with PET-MAD, 10 runs (307 atoms): 891 to 2,521 s each on 16 vCPUs (AMD EPYC, Intel Xeon).", "r²SCAN relaxation of the stack in our DFT code, 10 runs (397 atoms): 236 to 641 s each on 16 vCPUs (AMD EPYC, Intel Xeon).", "melt, quench and vibrations of the glass with PET-MAD, on its energy's gradient, 6 runs (125 atoms): 4,815 to 4,886 s each on 4 vCPUs (AMD EPYC).", "r²SCAN relaxation of the glass in our DFT code, 6 runs (125 atoms): 53 to 286 s each on 16 vCPUs (AMD EPYC).", "levels of the glass in our DFT code, once with HSE06 and twice with dielectric-dependent PBE0, 6 runs (125 atoms): 140 to 307 s each on 16 vCPUs (AMD EPYC, Intel Xeon)."]}